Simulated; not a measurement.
{"formula": "K2Cd2SnTe4", "space_group": "C2/m", "property": "relaxed structure and formation energy", "method": {"name": "r²SCAN+rVV10", "program": "dft"}, "notes": ["A learned potential took the relaxation's first steps, and DFT finished it. No distortion of lower symmetry was looked for, except any that an order of spins or orbitals brings, so the crystal may be unstable against one.", "The values with spin–orbit coupling rest on a further run, with no atom moved. All the others leave it out.", "The hull is built from a list of measured and predicted phases of these elements, in the same method. Most of those were relaxed by a learned potential and then loosely by DFT, which in a few left the potential's cell as it was.", "A label such as Te1 counts that element's sites, in the structure's order.", "The formation energy is relative to bcc K, hcp Cd, grey Sn and trigonal Te.", "Our list of phases has no other structure of this formula, so none was compared.", "Without spin–orbit coupling, a narrow gap in r²SCAN+rVV10 of a compound of Sb, Te, Hg or Tl can be too wide as well as too narrow."], "structure": {"cell": {"a": 16.891, "b": 4.573, "c": 8.484, "beta": 110}, "sites": [["K", "4i", 0.1246, 0, 0.5552], ["Cd", "4i", 0.3291, 0, 0.0188], ["Sn", "2a", 0, 0, 0], ["Te", "4i", 0.2062, 0, 0.1999], ["Te", "4i", 0.4885, 0, 0.2558]], "relaxed_in": "r²SCAN+rVV10", "before_relaxation": {"source": "a calculated one from the Alexandria database", "space_group": "C2/m", "cell": {"a": 17.17, "b": 4.641, "c": 8.608, "beta": 109.6}, "sites": [["K", "4i", 0.1242, 0, 0.5559], ["Cd", "4i", 0.3299, 0, 0.0202], ["Sn", "2a", 0, 0, 0], ["Te", "4i", 0.2047, 0, 0.1958], ["Te", "4i", 0.4881, 0, 0.2548]]}}, "values": {"formation_energy_eV_per_atom": -0.733, "energy_above_hull_meV_per_atom": 18, "cohesive_energy_eV_per_atom": 2.73, "band_gap_eV": 1.11, "gap_is_direct": false, "least_direct_gap_eV": 1.38, "density_g_per_cm3": 5.03, "volume_Å3_per_atom": 34.21, "magnetic_order": "none", "formation_energy_with_spin_orbit_eV_per_atom": -0.725, "band_gap_with_spin_orbit_eV": 1.1, "least_direct_gap_with_spin_orbit_eV": 1.35, "dimensions_of_bonding": 3, "is_polar": false, "nearest_neighbours_Å": {"Cd–Te": 2.75, "Sn–Te": 3.2, "K–Te": 3.6}, "neighbours": {"K": "7 Te at 3.60 to 3.72 Å", "Cd": "4 Te (1 at 2.75, 2 at 2.88 and 1 at 2.98 Å), 2 Cd at 3.45 Å and 2 Sn at 3.73 Å [CdTe₄ tetrahedron, angles 105 to 114°]", "Sn": "6 Te (4 at 3.20 and 2 at 3.31 Å) and 4 Cd at 3.73 Å [SnTe₆ octahedron]", "Te1": "3 Cd (2 at 2.88 and 1 at 2.98 Å), 1 Sn at 3.31 Å and 3 K (2 at 3.70 and 1 at 3.72 Å)", "Te2": "1 Cd at 2.75 Å, 2 Sn at 3.20 Å and 4 K (2 at 3.60 and 2 at 3.68 Å)"}, "shortest_distances_of_other_pairs_Å": {"K–K": 3.99}, "lowest_mixture_of_other_formulas": [{"formula": "K2Cd3Te4", "space_group": "Pnma", "share_of_atoms": 0.5, "formation_energy_eV_per_atom": -0.804, "structure_is_from": "the Materials Project"}, {"formula": "K2CdSnTe4", "space_group": "I-42m", "share_of_atoms": 0.444, "formation_energy_eV_per_atom": -0.786, "structure_is_from": "Alexandria"}, {"formula": "Sn", "share_of_atoms": 0.056}], "energy_above_that_mixture_meV_per_atom": 18}, "notes_on_the_results": {"notes": ["Through its 4 Te, Cd shares edges with 2 Cd and 2 Sn, and corners with 2 Cd (Cd–Te–Cd 105°) and 1 Sn. Through its 6 Te, Sn shares edges with 4 Cd and 2 Sn, and corners with 2 Cd. That count leaves out K.", "No moments survive from a start with parallel spins.", "The band gap is indirect, from a point near k = (0.46, 0.18, −0.5) to a point near k = (0.19, 0, −0.03). The least direct gap lies at a point near k = (0, 0.15, 0.5). Here k is in the reciprocal axes of the conventional cell."], "on_the_method": {"known_error": "On compounds with a large volume per atom in our tests, it missed measured formation enthalpies by 0.06 eV per atom and volumes by 1.7% on average. Its competing phases and elements may have used any of our builds. Put on one zero, their energies agreed within 0.13 meV per atom in nine of ten, but about one magnetic run in fifty ended in another state."}}, "run_times": {"relaxation_and_ground_state": ["The learned potential PET-MAD, first guess at the structure, which DFT may not use (9 atoms): 8 s on 4 vCPUs (Intel Xeon).", "r²SCAN+rVV10 single point, 3 runs (9 atoms): from 6 s (24 k-points) to 38 s (128 k-points) on 4 vCPUs (Intel Xeon), summing to 76 s.", "r²SCAN+rVV10 relaxation (9 atoms, 36 k-points, 6 steps): 14 s on 16 vCPUs (Intel Xeon).", "r²SCAN+rVV10 single point with band energies, 2 runs (9 atoms, 36 k-points): 8 s (bands at 86 k-points) and 9 s (bands at 54 k-points) on 16 vCPUs (Intel Xeon).", "r²SCAN+rVV10 single point with band energies (9 atoms, 36 k-points, bands at 41 k-points): 31 s on 4 vCPUs (Intel Xeon).", "r²SCAN+rVV10+SOC single point with band energies (9 atoms, 24 k-points, bands at 14 k-points): 13 s on 16 vCPUs (Intel Xeon).", "Together these used 19 vCPU-minutes."]}}